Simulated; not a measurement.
{"fragment": "Co(PF3)3", "formula": "CoP3F9", "face": "CoAl(110)", "about": "Part of a network of reactions for the thermal atomic layer deposition of CoAl on itself. The slab was cut from the crystal at rev-vdW-DF2's lattice (a = 2.839 Å), and is 6.2 Å thick, with its lowest 50% of atoms held and Al and Co outermost. It's the face that NiAl and RhAl have lowest in rev-vdW-DF2, and its surface energy is 5% above that of CoAl's own lowest, (210), at the middle of the film's range of chemical potentials. In rev-vdW-DF2's tests of this slab with Cl, CO and an adatom, a finer k-mesh than the energies' moved an energy of adsorption by up to 0.02 eV (0.8%), a wider cell (where the site was the same) by 0.006 eV (0.3%), and more held layers by 0.04 eV (1.9%), where the percentages are of those energies' mean size. The clean slab has no moment in rev-vdW-DF2, but r²SCAN+rVV10 has a magnetic state that is 41 meV an atom lower, which isn't used.", "method": "Plane-wave PAW DFT. rev-vdW-DF2 made the structures and vibrations, from starts that learned potentials proposed, and r²SCAN+rVV10, optB88-vdW and RPBE are single points on those structures. optB88-vdW is close kin to rev-vdW-DF2, so their agreement shows little, and RPBE has no dispersion, so it binds large fragments too weakly. A star marks what is adsorbed. Each fragment is alone in its cell on a clean face, where a film that grows is crowded and rough. Energies are electronic, with no zero-point energy unless they say so. The slab is Al56Co56, with its lowest 56 atoms held, in a cell of 1.60 nm² by 25 Å, with a dipole correction. Its k-mesh is 2×2 shifted for structures and 2×2 shifted for energies, which are extrapolated from a Gaussian smearing of 0.2 eV. Each energy had a search for lower electronic states. rev-vdW-DF2's also tested for a magnet, and the other methods have spin only where it found one. Free molecules and solids were relaxed in rev-vdW-DF2 too, in cells and meshes of their own, and each method has one cutoff for them and the slab. Atoms count as bonded within 1.22 times the sum of their covalent radii plus 0.1 Å, and hollows of different stacking aren't told apart. Wavenumbers are with the slab held still, so by the reduced mass the stretch of a bond to one of its atoms is too low, by up to about half where that atom is much the lighter.", "search": "The learned potential PET-MAD relaxed 112 starts, which were made by docking it at random sites. It then tried 96 changes to the lowest. Another learned potential relaxed 144 more starts. DFT relaxed 4 of the proposed structures.", "known_errors": ["Against 9 binding energies of H, O and small molecules on Ru, Rh and Ir, derived from measurements, the mean absolute error was 0.33 eV (29% of the mean size) in rev-vdW-DF2, 0.49 (43%) in r²SCAN+rVV10, 0.33 (29%) in optB88-vdW and 0.29 (25%) in RPBE. In rev-vdW-DF2, all of them were too strong. RPBE's error is mostly that of NH₃ and two alkanes, which it binds too weakly or not at all. In rev-vdW-DF2, 7 differences between them of over 0.2 eV (0.61 on average) were 25% off, and 100% had the right sign. So rev-vdW-DF2 missed our pass mark (0.2 eV and 25%, with differences under 50% off and 85% right in sign). Trends between faces are barely tested. No measured case had a halogen, a precursor or a large ligand, or was on Mo or a compound.", "In all 26 whole reactions that were checked against tabulated enthalpies (of metal halides, carbonyls and RuO₄), all four methods put the way from the gaseous precursor to the film too far uphill, by a mean 1.6 to 1.9 eV a molecule (47% to 57% of the mean size). Their spread doesn't show this error, and how it's shared among the steps is unknown.", "A random 75 early fragments were searched again, about three times as hard and from another seed. In rev-vdW-DF2 that found a state over 0.1 eV lower (3% of a mean formation energy) in 6 of them, by at most 0.8 eV. The larger ones among them had had about 50 to 65 starts on PET-MAD, where later ones have 112."], "first_starts_that_became_something_else_on_PET-MAD": {"Co(PF2)(PF3)2* + F*": 49, "Co(PF2)2(PF3)* + 2 F*": 19, "Co(PF2)(PF)(PF3)* + 3 F*": 7, "Co(PF)(PF3)2* + 2 F*": 6, "others": 12}, "formation_energy_eV": {"reaction": "Co(solid) + 9 HF(g) + 3 PH3(g) → Co(PF3)3* + 9 H2(g)", "rev-vdW-DF2": -7.34, "r²SCAN+rVV10": -8.09, "optB88-vdW": -7.84, "RPBE": -4.43, "range": "3.66 eV, 53% of their mean size (0.75 eV without RPBE)", "signs": "agree"}, "in_rev-vdW-DF2": {"bonded": "Co to 2 Al", "bonds_to_the_slab_Å": {"Co1–Al(s)": [2.42, 2.43]}, "own_bonds_Å": {"Co1–P3": 2.08, "F2–P3": 1.58, "P3–F4": 1.59, "P3–F5": 1.59, "Co1–P7": 2.06, "F6–P7": 1.59, "P7–F8": 1.58, "P7–F9": 1.6, "Co1–P11": 2.06, "F10–P11": 1.6, "P11–F12": 1.59, "P11–F13": 1.58}, "bader_charge_e": -1.05, "bader_charges_e": {"Co1": -0.63, "F2": -0.79, "P3": 2.28, "F4": -0.81, "F5": -0.81, "F6": -0.82, "P7": 2.28, "F8": -0.79, "F9": -0.82, "F10": -0.82, "P11": 2.28, "F12": -0.82, "F13": -0.79}, "work_function_eV": {"clean": 5.01, "with_it": 5.39}, "largest_move_of_a_slab_atom_Å": 0.07, "wavenumbers_cm-1": "12 34 39 43 51 52 66 76 79 80 98 131 171 190 196 208 216 218 320 321 330 335 337 360 370 379 385 491 498 502 745 758 776 779 784 795 796 798 848", "poses_and_their_eV_above_it_on_the_structures_mesh": [["Co to 2 Al", 0.0], ["Co to 1 Al and 2 Co", 0.17]], "structure_Å": "Co1 0.00 0.00 1.89; F2 1.35 0.87 4.55; P3 1.48 0.98 2.98; F4 1.68 2.55 2.93; F5 3.01 0.56 2.90; F6 -1.97 2.35 2.89; P7 -1.65 0.79 2.83; F8 -1.69 0.58 4.40; F9 -3.15 0.28 2.58; F10 -0.89 -3.05 2.52; P11 0.11 -1.84 2.82; F12 1.45 -2.69 2.90; F13 -0.14 -1.82 4.38; Al(s) 1.16 0.84 -0.06; Al(s) -1.20 -0.83 -0.05"}, "doubts": ["Some of these results are doubtful; see the notes after them."], "notes_on_the_results": {"doubts": ["In DFT 2 of its 4 starts didn't stay whole, and the lowest of those became Co(PF2)(PF3)2* + F*, so this minimum may be a high and short-lived one, whose energy is no guide to how strongly the face binds it."]}, "run_times": ["a search for a fragment's poses with the learned potential PET-MAD (125 atoms): 1,683 s on 16 vCPUs (AMD EPYC).", "relaxations with a learned potential, and not DFT (125 atoms): 22 s on one shared H100.", "rev-vdW-DF2 relaxation of a slab, 5 runs (112 to 125 atoms): 90 to 5,836 s each on 16 vCPUs (AMD EPYC, Intel Xeon).", "rev-vdW-DF2 single point on a slab, with a search for lower electronic states, 3 runs (112 to 125 atoms): 39 to 3,055 s each on 16 vCPUs (AMD EPYC, Intel Xeon).", "r²SCAN+rVV10 single point on a slab, with a search for lower electronic states, 2 runs (112 to 125 atoms): 160 to 229 s each on 16 vCPUs (AMD EPYC).", "optB88-vdW single point on a slab, with a search for lower electronic states, 2 runs (112 to 125 atoms): 59 to 134 s each on 16 vCPUs (AMD EPYC, Intel Xeon).", "RPBE single point on a slab, with a search for lower electronic states, 2 runs (112 to 125 atoms): 37 to 42 s each on 16 vCPUs (AMD EPYC).", "rev-vdW-DF2 force constants of an adsorbate by finite differences in the DFT code, 3 runs (125 atoms): 531 to 853 s each on 16 vCPUs (AMD EPYC)."]}